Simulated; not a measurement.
{"formula": "SnTa2O6", "space_group": "C2/m", "property": "orbital make-up of the electronic states", "method": {"name": "r²SCAN, with Löwdin's projections of the states", "program": "our DFT code", "known_error": "In our tests on 61 crystals, our DFT code and VASP agreed within 0.05 eV on a centre and 1 point on a share nine times in ten, but another choice of orbitals often changes a share by 10 to 60% of itself, and typically moves a centre by 0.1 eV, or by 0.3 for an early metal's d and 0.7 for a metal's p."}, "notes": ["Our DFT code projects the states on free atoms' orbitals, made orthogonal by Löwdin's method, and our own script averages over energy, so counts and shares are approximate.", "A shell's centre is the mean energy of the middle 80% of its filled states, over all its element's atoms, and its marks are the means around their 10% and 90% points. Its count includes its share of the bonds, so a formally empty shell has one too.", "What a shell has below the lowest energy that is counted, as in the 2s bands of N, O and F, is left out, so its count can be short.", "Energies are from the valence-band top, and states are counted down to −12 eV, or −17 for Sn 5s. A shell may have gaps between its marks, so its centre is a mean and needn't be a level. Weight in a distant band can pull a mark far out, and the centre too.", "The shares of the highest filled and the lowest empty state are means over any states that are degenerate with them. Those within 0.3 eV can differ, since a flatter band nearby can outweigh that state.", "The rest of the states lies in shells that aren't named, such as most elements' outer s, or in no orbital, as between the atoms. Most metals' empty p shells aren't projected on, so their neighbours' counts and shares take in part of that weight.", "These states are calculated without spin–orbit coupling, which would split Sn 5p and Ta 5d.", "The remaining notes are on the crystal's structure and ground state.", "The gap in r²SCAN is typically 20 to 30% too narrow, by our tests."], "values": {"filled_shells": {"Sn 5s": {"electrons_per_atom": 1.9, "centre_eV": -3.87, "lower_mark_eV": -7.3, "upper_mark_eV": -0.2}, "Sn 5p": {"electrons_per_atom": 0.8, "centre_eV": -4.61, "lower_mark_eV": -6.2, "upper_mark_eV": -3.0}, "Ta 5d": {"electrons_per_atom": 2.4, "centre_eV": -5.3, "lower_mark_eV": -7.2, "upper_mark_eV": -3.0}, "O 2p": {"electrons_per_atom": 4.9, "centre_eV": -4.14, "lower_mark_eV": -6.7, "upper_mark_eV": -2.5}}, "shares_within_0.3_eV_of_the_valence_band_top_percent": {"O 2p": 48, "Sn 5s": 40, "Ta 5d": 9, "the rest": 4}, "shares_within_0.3_eV_of_the_conduction_band_bottom_percent": {"Ta 5d": 74, "O 2p": 12, "Sn 5p": 11, "the rest": 3}, "shares_of_the_highest_filled_state_percent": {"O 2p": 47, "Sn 5s": 40, "Ta 5d": 10, "the rest": 3}, "shares_of_the_lowest_empty_state_percent": {"Ta 5d": 84, "O 2p": 9, "Sn 5p": 6, "the rest": 1}}, "structure": {"cell": {"a": 9.992, "b": 3.847, "c": 7.475, "beta": 114.89}, "sites": [["Sn", "2a", 0, 0, 0], ["Ta", "4i", 0.1765, 0, 0.6187], ["O", "4i", 0.0126, 0, 0.6768], ["O", "4i", 0.3002, 0, 0.4361], ["O", "4i", 0.3273, 0, 0.8654]], "relaxed_in": "r²SCAN", "starting_structure": "a calculated one from the Open Quantum Materials Database"}, "ground_state": {"method": "r²SCAN", "program": "our DFT code", "energy_above_hull_meV_per_atom": 108, "magnetic_order": "none"}, "notes_on_the_results": {"notes": ["The remaining notes are on the crystal's structure and ground state.", "The crystal lies 108 meV per atom above another structure of this formula, one from the Materials Project in space group C2/c."]}, "run_times": {"this_property": ["Our DFT code, r²SCAN single point with density of states (9 atoms, 8×8×8 k-mesh, 16×16×16 k-mesh for the density of states): 36 s on 16 vCPUs (AMD EPYC)."]}}